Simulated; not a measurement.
{"material": "CuSn", "family": "compounds of solder joints and wire bonds", "design": {"compound": "CuSn", "pad": "Cu", "solder": "Sn"}, "formula": "CuSn", "started_from": "a structure of the plain compound from a list of calculated crystals, which a learned potential may have relaxed", "space_group_of_that_start": "P6_3/mmc", "method": "r²SCAN, at 0 K, with the cell and atoms relaxed and without spin–orbit coupling", "check_against_measurements": {"summary": "For plain compounds the change of volume passed its check against diffraction, where differences between two missed by 1.6 percentage points (root mean square, 106 crystals), or 2.1 for those of Fe and Co (19). Differences in the heat missed calorimetry's by 11 kJ for each mole of atoms on 44 crystals, and by 9 on 8 of Fe and Co. Young's modulus was compared with measurements on 15, one of them calculated in another structure, while Fe₃Al, tried later, gave no value. The energy above rivals is unchecked.", "properties": {"change of volume": {"bar": "met", "least_change_taken_as_resolved": "2.2 percentage points"}, "heat of reaction": {"bar": "missed, with an error in a change of 11 kJ for each mole of atoms, against a bar of 8 and 27 for predicting no change", "least_change_taken_as_resolved": "11.1 kJ/mol of atoms"}, "Young's modulus": {"bar": "missed, with an error in a ratio of a factor of 1.33, against a bar of 1.22 and 1.58 for predicting no change", "least_change_taken_as_resolved": "34%"}}}, "warnings": "The compound is in the lowest of the ordered structures that were tried, which isn't always the one that is known, and it may form only when hot or under pressure. Most measured compounds of Cu, Ni, Fe and Co give out more heat than is calculated, so a positive heat needn't mean that one doesn't form. The rivals are the elements and a list of binary compounds, calculated in the same way, with no solid solutions or ternary compounds. Phonons aren't tested.", "volume_change_on_forming_from_the_solid_elements_percent": -4.72, "heat_of_formation_kJ_per_mole_of_atoms": -5.0, "energy_above_its_rivals_kJ_per_mole_of_atoms": -1.6, "rivals_lowest_mixture_by_shares_of_the_atoms": {"Sn": 0.083, "Cu6Sn5": 0.917}, "largest_move_of_an_atom_on_relaxing_angstrom": 0.0, "largest_strain_of_the_cells_shape_percent": 0.2, "passes_the_test_of_stability": true, "test_of_stability": "On relaxing, no atom moves by over 0.6 Å and the cell's shape strains by at most 12%. The crystal also lies at most 5 kJ for each mole of atoms above its rivals, or, if the compound without additives already lies above its own rivals, at most 5 kJ more than that.", "volume_cubic_angstrom_per_atom": 18.581, "density_g_per_cm3": 8.144, "structure_before_relaxing": {"cell_angstrom": [[4.1945, 0.0, 0.0], [-2.0972, 3.6325, 0.0], [0.0, 0.0, 5.0969]], "symbols": ["Cu", "Cu", "Sn", "Sn"], "fractional_positions": [[0.0, 0.0, 0.0], [0.0, 0.0, 0.5], [0.33333, 0.66667, 0.25], [0.66667, 0.33333, 0.75]]}, "structure_after_relaxing": {"cell_angstrom": [[4.1368, 0.0, -0.0], [-2.0684, 3.5825, 0.0], [0.0, 0.0, 5.015]], "symbols": ["Cu", "Cu", "Sn", "Sn"], "fractional_positions": [[0.0, 0.0, 0.0], [0.0, 0.0, 0.5], [0.33333, 0.66667, 0.25], [0.66667, 0.33333, 0.75]]}, "hill_moduli_GPa": {"young": 108.3, "bulk": 89.5, "shear": 41.7}, "elastic_constants_in_the_relaxed_structures_axes_GPa": [[135.2, 83.4, 50.2, -0.0, -0.0, -0.0], [83.4, 135.2, 50.2, 0.0, -0.0, -0.0], [50.2, 50.2, 167.1, -0.0, -0.0, 0.0], [-0.0, 0.0, -0.0, 56.8, -0.0, 0.0], [-0.0, -0.0, -0.0, -0.0, 56.8, -0.0], [-0.0, -0.0, 0.0, 0.0, -0.0, 25.9]], "elasticity": "Voigt order xx, yy, zz, yz, xz, xy, with engineering shears, from stresses under strains of about 1% with the atoms relaxed. The moduli are Hill's means for random grains.", "run_times": ["r²SCAN relaxation of the cell, 2 runs (4 atoms): 13 to 46 s each on 4 vCPUs (AMD EPYC).", "r²SCAN relaxation in a strained cell, 4 runs (4 atoms): 22 to 131 s each on 4 vCPUs (AMD EPYC).", "r²SCAN relaxation in a strained cell (4 atoms): 47 s on 16 vCPUs (Intel Xeon).", "r²SCAN bands in the DFT code (4 atoms): 6 s on 16 vCPUs (AMD EPYC)."]}